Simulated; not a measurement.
{"material": "Pt₃Si on AlGaAs₂(001)", "family": "metallic compounds on III–V and II–VI semiconductors", "design": {"semiconductor": "AlGaAs2", "face": "(001)", "contact": "Pt3Si"}, "name": "Pt₃Si on AlGaAs₂(001)", "semiconductor": "AlGaAs2", "semiconductor_face": "(001)", "contact": "Pt3Si", "contact_structure": "cementite type", "contact_space_group": "Pnma", "spin": "none, so any magnetic order is left out", "terminating_element": null, "segregated_element": null, "method": "Periodic cells of alternating semiconductor and contact, each with two interfaces and its own orientation of the contact, which takes the strain. The learned potential PET-MAD chose each cell's endings and arrangement. Our DFT code then relaxed all but the semiconductor's middle in r²SCAN (PAW, 480 eV). A barrier joins r²SCAN's Fermi level to the bulk's HSE06 band edges through the electrostatic potential in that middle, with spin–orbit coupling in the valence edge. It and the interface energy are means of the cell's two interfaces. The interface energy is against the bulk semiconductor and the strained contact, whose strain energy is the learned potential's, at the chemical potentials given, which are in the middle of any range that is left free, and against the pure element for any added atoms. That with no reservoir has each cell at the potentials that favour it least, of those that the two crystals allow with the difference between the two mixed elements held as given. A relaxation has settled once its forces are under 0.12 eV/Å and the next step promises under 0.03 eV, or once they are under 0.35 eV/Å and two steps have gained under 0.03 eV.", "check_against_measurements": {"summary": "This method failed its comparison with measurements on such contacts. Against 47 published barriers of cleanly laid contacts on III–V crystals, nearly all pure metals and two on an antimony-covered face, it was 0.30 eV off (root mean square), and 0.19 eV too low on average. The difference between two contacts on one crystal was 0.22 eV off, which is worse than the 0.17 eV of predicting none, though the difference between two semiconductors under one metal did beat that. These compounds, the ordered alloys and interface energies are unchecked. So these values are this method's, and aren't known to be a real contact's.", "properties": {}}, "notes": ["arsenic's chemical potential is against its layers as r²SCAN relaxed them, which lie much further apart than in grey arsenic", "every interface is clean and at 0 K; the search lets the outer 3 to 4 Å of each crystal mix, which for a reactive metal can take up most or all of the contact, as that may be only 11 Å thick", "the search is short and can miss the lowest arrangement, and the barriers have no image lowering or band bending", "the k-mesh is shifted to leave out the zone's centre, so states at a band's very edge aren't sampled; a negative barrier means that the Fermi level lies in the band, and its size is rough", "VASP supplied the band edges' small steps from the k-mesh to the true extrema, and the spin–orbit shift", "the two mixed elements' chemical potentials differ as the energies of formation of AlAs and GaAs do, or as nearly as the contact allows", "AlGaAs₂ is an ordered crystal, which stands for the alloy with equal parts", "a parent compound's calculated gap is 0.2 to 0.4 eV too narrow, so this crystal's is probably narrower than the real alloy's"], "caution": "Some of these results are doubtful; see the notes after them.", "electron_barrier_eV": 0.81, "hole_barrier_eV": 0.92, "hse06_band_gap_eV": 1.74, "interface_energy_J_per_m2": 0.09, "interface_energy_with_no_reservoir_J_per_m2": 0.67, "values_are": "means over the cells", "cells_without_a_result": 0, "barrier_standard_error_eV": 0.17, "barrier_standard_error_is": "from the difference between a cell's two interfaces", "chemical_potentials_against_the_elements_eV": {"Al": -0.79, "Ga": -0.45, "As": -0.45, "Pt": -0.36, "Si": -1.07}, "cells": [{"contact_face": "(010)", "contact_strains_percent": [2.5, 0.4], "area_angstrom2": 64.5, "formula": "Al22As32Ga16Pt56Si16", "electron_barrier_eV": 0.95, "hole_barrier_eV": 0.79, "interface_energy_J_per_m2": 0.1, "rough_electron_barriers_at_the_semiconductors_upper_and_lower_faces_from_the_field_in_its_middle_eV": [1.14, 0.76], "depth_of_the_deepest_atom_whose_bonding_differs_from_the_bulks_angstrom": 4.2, "k_mesh": [4, 4, 1], "largest_force_eV_per_angstrom": 0.096, "relaxation_settled": true, "thickest_mixed_layer_angstrom": 1.8, "contact_atoms": 72, "contact_atoms_over_3.6_angstrom_from_the_semiconductors": 46, "structure_from_the_learned_potential": {"lattice_angstrom": [[8.029, 0.0, 0.0], [0.0, 8.029, 0.0], [-0.076, -3.823, 41.107]], "species": ["Pt", "Si", "Pt", "Pt", "Si", "Pt", "Si", "Si", "Pt", "Pt", "Pt", "Pt", "Al", "Al", "Pt", "Pt", "Al", "Al", "Pt", "Al", "Al", "Pt", "As", "As", "As", "As", "Ga", "Ga", "Ga", "Ga", "As", "As", "As", "As", "Al", "Al", "Al", "Al", "As", "As", "As", "As", "Ga", "Ga", "Ga", "Ga", "As", "As", "As", "As", "Al", "Al", "Al", "Al", "As", "As", "As", "As", "Ga", "Ga", "Ga", "Ga", "As", "As", "As", "As", "Al", "Al", "Al", "Al", "As", "As", "As", "As", "Ga", "Ga", "Ga", "Ga", "As", "As", "As", "As", "Al", "Al", "Al", "Al", "Pt", "Pt", "Pt", "Pt", "Pt", "Pt", "Pt", "Pt", "Si", "Si", "Si", "Si", "Pt", "Pt", "Pt", "Pt", "Pt", "Pt", "Pt", "Pt", "Pt", "Pt", "Pt", "Pt", "Si", "Si", "Pt", "Pt", "Si", "Si", "Pt", "Pt", "Pt", "Pt", "Pt", "Pt", "Pt", "Pt", "Pt", "Pt", "Si", "Si", "Si", "Si", "Pt", "Pt", "Pt", "Pt", "Pt", "Pt", "Pt", "Pt", "Pt", "Pt", "Pt", "Pt"], "cartesian_positions_angstrom": [[6.516, 1.639, -13.723], [0.176, 4.339, -13.685], [2.39, 5.451, -13.681], [5.637, 6.192, -13.629], [0.376, 0.13, -13.675], [1.512, 2.361, -13.616], [4.418, 4.153, -13.552], [4.399, 0.198, -13.479], [2.251, 8.07, -12.076], [0.092, 6.158, -12.091], [4.054, 2.181, -12.056], [6.172, 3.967, -11.768], [7.919, 2.022, -11.679], [2.395, 4.009, -11.685], [6.011, 0.067, -11.529], [4.0, 5.966, -11.334], [6.262, 5.988, -10.187], [2.203, 1.795, -10.117], [0.539, 3.934, -10.154], [1.875, 6.253, -10.08], [5.647, 2.06, -10.064], [0.302, 0.183, -9.936], [4.058, 6.038, -8.696], [7.669, 2.174, -8.51], [7.978, 5.91, -8.408], [3.892, 1.992, -8.399], [3.975, 4.078, -7.203], [4.073, 7.982, -7.133], [0.083, 0.036, -7.142], [0.002, 4.011, -6.868], [6.074, -0.008, -5.706], [5.928, 4.023, -5.656], [2.059, -0.009, -5.694], [2.066, 4.024, -5.641], [6.022, 6.022, -4.256], [6.022, 2.007, -4.256], [2.007, 6.022, -4.256], [2.007, 2.007, -4.256], [0.0, 6.022, -2.844], [0.0, 2.007, -2.844], [4.015, 6.022, -2.844], [4.015, 2.007, -2.844], [0.0, 0.0, -1.422], [0.0, 4.015, -1.422], [4.015, 0.0, -1.422], [4.015, 4.015, -1.422], [6.022, 0.0, 0.0], [6.022, 4.015, 0.0], [2.007, 0.0, 0.0], [2.007, 4.015, 0.0], [6.022, 6.022, 1.411], [6.022, 2.007, 1.411], [2.007, 6.022, 1.411], [2.007, 2.007, 1.411], [0.0, 6.022, 2.822], [0.0, 2.007, 2.822], [4.015, 6.022, 2.822], [4.015, 2.007, 2.822], [0.0, 0.0, 4.245], [0.0, 4.015, 4.245], [4.015, 0.0, 4.245], [4.015, 4.015, 4.245], [6.023, -0.003, 5.676], [6.023, 4.012, 5.662], [2.008, -0.004, 5.664], [2.008, 4.013, 5.676], [6.03, 6.009, 7.08], [2.015, 1.995, 7.082], [6.014, 2.015, 7.082], [2.0, 6.028, 7.086], [4.018, 6.017, 8.484], [0.0, 2.001, 8.483], [8.026, 6.02, 8.512], [4.014, 2.004, 8.51], [0.028, 3.994, 9.922], [4.041, 8.009, 9.924], [8.003, 0.013, 9.929], [3.987, 4.028, 9.927], [2.008, 8.012, 11.25], [6.023, 3.998, 11.246], [6.02, 8.018, 11.423], [2.006, 4.004, 11.425], [2.084, 1.806, 12.881], [6.098, 5.82, 12.881], [5.952, 2.217, 12.918], [1.938, 6.231, 12.918], [6.055, 8.036, 14.007], [2.04, 4.021, 14.008], [0.017, 2.053, 14.34], [4.032, 6.068, 14.341], [4.012, 1.907, 14.59], [8.027, 5.921, 14.591], [1.922, 0.026, 14.735], [5.936, 4.04, 14.736], [3.754, 4.039, 15.855], [7.767, 8.054, 15.852], [3.783, 7.77, 16.219], [7.8, 3.755, 16.216], [5.874, 6.605, 16.394], [1.859, 2.588, 16.393], [6.232, 1.784, 16.434], [2.22, 5.799, 16.436], [1.243, 0.099, 17.711], [5.26, 4.113, 17.714], [3.904, 1.479, 17.833], [7.919, 5.494, 17.829], [7.982, 2.583, 18.495], [3.972, 6.601, 18.498], [2.394, 4.12, 18.616], [6.405, 0.112, 18.619], [0.281, 0.416, 19.998], [4.292, 4.439, 20.003], [5.62, 2.445, 20.015], [1.612, 6.458, 20.006], [0.3, 4.45, 20.018], [4.306, 0.436, 20.028], [2.24, 1.727, 20.032], [6.255, 5.741, 20.03], [2.458, 4.133, 21.516], [6.471, 0.116, 21.514], [8.001, 2.589, 21.484], [3.981, 6.606, 21.5], [1.489, 0.068, 22.273], [5.477, 4.097, 22.279], [3.945, 1.606, 22.253], [7.971, 5.649, 22.233], [3.645, 3.779, 23.792], [7.621, 7.794, 23.72], [3.626, 7.786, 23.765], [7.648, 3.772, 23.687], [1.659, 2.496, 23.732], [5.646, 6.476, 23.748], [6.328, 1.823, 23.725], [2.349, 5.788, 23.761], [1.474, 0.09, 25.166], [5.494, 4.104, 25.279], [3.942, 1.662, 25.185], [7.985, 5.621, 25.127], [7.984, 2.56, 25.954], [3.976, 6.568, 26.031], [2.459, 4.161, 26.107], [6.35, 0.151, 25.934]]}, "structure_relaxed_in_r2scan": {"lattice_angstrom": [[8.029, 0.0, 0.0], [0.0, 8.029, 0.0], [-0.073, -3.852, 41.109]], "species": ["Pt", "Si", "Pt", "Pt", "Si", "Pt", "Si", "Si", "Pt", "Pt", "Pt", "Pt", "Al", "Al", "Pt", "Pt", "Al", "Al", "Pt", "Al", "Al", "Pt", "As", "As", "As", "As", "Ga", "Ga", "Ga", "Ga", "As", "As", "As", "As", "Al", "Al", "Al", "Al", "As", "As", "As", "As", "Ga", "Ga", "Ga", "Ga", "As", "As", "As", "As", "Al", "Al", "Al", "Al", "As", "As", "As", "As", "Ga", "Ga", "Ga", "Ga", "As", "As", "As", "As", "Al", "Al", "Al", "Al", "As", "As", "As", "As", "Ga", "Ga", "Ga", "Ga", "As", "As", "As", "As", "Al", "Al", "Al", "Al", "Pt", "Pt", "Pt", "Pt", "Pt", "Pt", "Pt", "Pt", "Si", "Si", "Si", "Si", "Pt", "Pt", "Pt", "Pt", "Pt", "Pt", "Pt", "Pt", "Pt", "Pt", "Pt", "Pt", "Si", "Si", "Pt", "Pt", "Si", "Si", "Pt", "Pt", "Pt", "Pt", "Pt", "Pt", "Pt", "Pt", "Pt", "Pt", "Si", "Si", "Si", "Si", "Pt", "Pt", "Pt", "Pt", "Pt", "Pt", "Pt", "Pt", "Pt", "Pt", "Pt", "Pt"], "cartesian_positions_angstrom": [[6.502, 1.611, -13.744], [0.207, 4.357, -13.672], [2.389, 5.514, -13.673], [5.624, 6.25, -13.63], [0.396, 0.138, -13.707], [1.513, 2.35, -13.634], [4.417, 4.21, -13.579], [4.387, 0.244, -13.509], [2.293, 8.062, -12.107], [0.088, 6.219, -12.134], [4.073, 2.234, -12.092], [6.236, 3.982, -11.831], [7.92, 2.022, -11.704], [2.371, 4.012, -11.738], [6.023, 0.078, -11.516], [4.028, 5.925, -11.354], [6.28, 5.987, -10.208], [2.246, 1.801, -10.165], [0.632, 3.866, -10.096], [1.87, 6.234, -10.131], [5.649, 2.08, -10.11], [0.35, 0.2, -9.954], [4.05, 6.033, -8.72], [7.632, 2.135, -8.484], [7.982, 5.906, -8.434], [3.912, 1.991, -8.418], [3.976, 4.075, -7.21], [4.065, 7.979, -7.154], [0.05, 0.04, -7.133], [0.008, 3.995, -6.885], [6.047, -0.016, -5.693], [5.929, 4.024, -5.657], [2.048, -0.012, -5.707], [2.07, 4.02, -5.642], [6.022, 6.022, -4.256], [6.022, 2.007, -4.256], [2.007, 6.022, -4.256], [2.007, 2.007, -4.256], [0.0, 6.022, -2.844], [0.0, 2.007, -2.844], [4.015, 6.022, -2.844], [4.015, 2.007, -2.844], [0.0, 0.0, -1.422], [0.0, 4.015, -1.422], [4.015, 0.0, -1.422], [4.015, 4.015, -1.422], [6.022, 0.0, 0.0], [6.022, 4.015, 0.0], [2.007, 0.0, 0.0], [2.007, 4.015, 0.0], [6.022, 6.022, 1.411], [6.022, 2.007, 1.411], [2.007, 6.022, 1.411], [2.007, 2.007, 1.411], [0.0, 6.022, 2.822], [0.0, 2.007, 2.822], [4.015, 6.022, 2.822], [4.015, 2.007, 2.822], [0.0, 0.0, 4.245], [0.0, 4.015, 4.245], [4.015, 0.0, 4.245], [4.015, 4.015, 4.245], [6.022, 0.002, 5.676], [6.022, 4.015, 5.663], [2.008, 0.001, 5.662], [2.007, 4.016, 5.676], [6.03, 6.014, 7.096], [2.015, 1.999, 7.096], [6.014, 2.019, 7.099], [2.0, 6.034, 7.098], [4.016, 6.023, 8.504], [0.002, 2.009, 8.505], [8.028, 6.027, 8.531], [4.012, 2.013, 8.532], [0.029, 4.002, 9.949], [4.043, 8.015, 9.948], [8.006, 0.021, 9.958], [3.992, 4.036, 9.958], [2.013, 8.032, 11.26], [6.028, 4.018, 11.261], [6.018, 8.029, 11.448], [2.005, 4.013, 11.448], [2.076, 1.831, 12.883], [6.09, 5.848, 12.882], [5.956, 2.212, 12.901], [1.941, 6.226, 12.901], [6.033, 8.048, 14.059], [2.019, 4.032, 14.058], [0.003, 2.054, 14.329], [4.016, 6.069, 14.329], [4.006, 1.916, 14.574], [8.02, 5.931, 14.574], [1.902, 0.024, 14.744], [5.915, 4.039, 14.741], [3.738, 4.023, 15.851], [7.748, 8.039, 15.848], [3.835, 7.784, 16.138], [7.849, 3.769, 16.135], [5.868, 6.546, 16.405], [1.856, 2.536, 16.406], [6.232, 1.793, 16.42], [2.216, 5.803, 16.422], [1.232, 0.066, 17.702], [5.245, 4.084, 17.712], [3.918, 1.446, 17.803], [7.933, 5.459, 17.801], [8.004, 2.61, 18.496], [3.991, 6.631, 18.495], [2.428, 4.141, 18.598], [6.442, 0.126, 18.592], [0.319, 0.457, 19.959], [4.323, 4.472, 19.976], [5.643, 2.454, 20.009], [1.637, 6.469, 20.007], [0.341, 4.472, 19.993], [4.355, 0.457, 19.998], [2.276, 1.742, 20.016], [6.285, 5.75, 20.01], [2.533, 4.138, 21.522], [6.556, 0.118, 21.493], [8.039, 2.642, 21.472], [4.023, 6.656, 21.475], [1.434, 0.054, 22.254], [5.426, 4.065, 22.264], [3.935, 1.539, 22.234], [7.96, 5.571, 22.219], [3.614, 3.74, 23.785], [7.608, 7.744, 23.719], [3.594, 7.762, 23.754], [7.589, 3.736, 23.697], [1.626, 2.491, 23.743], [5.62, 6.466, 23.746], [6.31, 1.767, 23.719], [2.339, 5.777, 23.752], [1.439, 0.074, 25.19], [5.461, 4.07, 25.243], [3.92, 1.613, 25.187], [7.966, 5.594, 25.119], [7.969, 2.544, 25.947], [3.997, 6.591, 26.03], [2.464, 4.194, 26.086], [6.38, 0.148, 25.968]]}}, {"contact_face": "(101)", "contact_strains_percent": [6.0, 1.4], "area_angstrom2": 64.5, "formula": "Al22As32Ga16Pt39Si12", "electron_barrier_eV": 0.68, "hole_barrier_eV": 1.06, "interface_energy_J_per_m2": 0.09, "rough_electron_barriers_at_the_semiconductors_upper_and_lower_faces_from_the_field_in_its_middle_eV": [0.96, 0.4], "k_mesh": [4, 4, 1], "largest_force_eV_per_angstrom": 0.116, "relaxation_settled": true, "thickest_mixed_layer_angstrom": 1.1, "contact_atoms": 51, "contact_atoms_over_3.6_angstrom_from_the_semiconductors": 27, "structure_from_the_learned_potential": {"lattice_angstrom": [[8.029, 0.0, 0.0], [0.0, 8.029, 0.0], [-0.467, 0.588, 36.387]], "species": ["Si", "Pt", "Pt", "Pt", "Pt", "Si", "Si", "Si", "Pt", "Pt", "Pt", "Pt", "Pt", "Pt", "Pt", "Pt", "Al", "Al", "Al", "Al", "Al", "Al", "As", "As", "As", "As", "Ga", "Ga", "Ga", "Ga", "As", "As", "As", "As", "Al", "Al", "Al", "Al", "As", "As", "As", "As", "Ga", "Ga", "Ga", "Ga", "As", "As", "As", "As", "Al", "Al", "Al", "Al", "As", "As", "As", "As", "Ga", "Ga", "Ga", "Ga", "As", "As", "As", "As", "Al", "Al", "Al", "Al", "As", "As", "As", "As", "Ga", "Ga", "Ga", "Ga", "As", "As", "As", "As", "Pt", "Pt", "Pt", "Pt", "Al", "Al", "Al", "Al", "Pt", "Pt", "Pt", "Si", "Si", "Pt", "Pt", "Pt", "Pt", "Si", "Si", "Pt", "Pt", "Pt", "Pt", "Si", "Si", "Pt", "Pt", "Pt", "Pt", "Si", "Si", "Pt", "Pt", "Pt", "Pt", "Pt", "Pt", "Pt", "Pt"], "cartesian_positions_angstrom": [[4.115, 4.332, -14.302], [2.494, 2.597, -13.774], [5.456, 2.374, -13.644], [1.981, 5.433, -14.089], [6.314, 5.176, -13.993], [3.958, 0.476, -13.451], [7.947, 8.034, -13.468], [0.252, 3.877, -13.775], [4.038, 6.106, -12.279], [7.988, 2.038, -12.191], [2.001, 0.046, -12.031], [6.0, 0.043, -11.947], [6.112, 4.041, -11.461], [1.88, 4.048, -11.491], [8.039, 6.111, -12.063], [3.989, 1.93, -11.281], [6.027, 6.261, -10.294], [2.022, 6.286, -10.333], [3.995, 4.305, -10.415], [1.751, 1.818, -10.262], [6.228, 1.845, -10.194], [8.022, 4.124, -10.037], [4.049, 1.93, -8.657], [0.009, 6.164, -8.572], [4.01, 6.09, -8.619], [0.022, 1.981, -8.465], [4.022, 4.012, -7.203], [0.012, 4.107, -7.046], [3.998, 0.022, -7.126], [8.02, 8.035, -6.972], [5.978, -0.001, -5.665], [5.999, 4.017, -5.709], [2.032, -0.002, -5.661], [2.05, 4.017, -5.706], [6.022, 6.022, -4.256], [6.022, 2.007, -4.256], [2.007, 6.022, -4.256], [2.007, 2.007, -4.256], [0.0, 6.022, -2.844], [0.0, 2.007, -2.844], [4.015, 6.022, -2.844], [4.015, 2.007, -2.844], [0.0, 0.0, -1.422], [0.0, 4.015, -1.422], [4.015, 0.0, -1.422], [4.015, 4.015, -1.422], [6.022, 0.0, 0.0], [6.022, 4.015, 0.0], [2.007, 0.0, 0.0], [2.007, 4.015, 0.0], [6.022, 6.022, 1.411], [6.022, 2.007, 1.411], [2.007, 6.022, 1.411], [2.007, 2.007, 1.411], [0.0, 6.022, 2.822], [0.0, 2.007, 2.822], [4.015, 6.022, 2.822], [4.015, 2.007, 2.822], [0.0, 0.0, 4.245], [0.0, 4.015, 4.245], [4.015, 0.0, 4.245], [4.015, 4.015, 4.245], [6.036, 0.002, 5.675], [6.036, 4.009, 5.676], [1.993, 0.002, 5.677], [1.995, 4.002, 5.664], [1.985, 6.006, 7.064], [6.048, 2.006, 7.096], [6.053, 6.02, 7.08], [1.97, 2.011, 7.096], [4.01, 6.009, 8.421], [4.006, 2.012, 8.446], [8.045, 5.995, 8.546], [8.024, 2.013, 8.593], [4.068, 4.023, 9.836], [7.997, 4.026, 10.048], [3.999, -0.017, 9.802], [0.048, 7.995, 9.979], [2.121, 4.042, 11.36], [5.906, 4.017, 11.454], [5.962, 7.955, 11.259], [2.127, -0.005, 11.394], [5.628, 1.887, 12.721], [2.291, 6.028, 12.935], [2.331, 2.043, 12.879], [5.494, 6.067, 12.902], [3.964, 4.027, 13.577], [7.97, 1.87, 13.531], [4.018, 8.093, 13.708], [-0.142, 6.099, 13.552], [6.575, 0.008, 14.493], [1.064, 4.026, 14.43], [4.923, 2.473, 15.291], [6.891, 3.951, 15.418], [2.671, 1.817, 16.15], [4.815, 5.253, 15.696], [8.137, 1.968, 16.104], [4.256, 7.915, 16.266], [1.655, 0.055, 14.771], [2.451, 5.918, 15.58], [6.695, -0.079, 16.813], [8.056, 6.097, 16.127], [2.128, 3.975, 17.169], [4.614, 2.201, 17.995], [6.816, 4.053, 17.749], [4.01, 0.172, 19.115], [4.238, 4.649, 18.12], [2.402, 6.704, 18.067], [5.646, 6.583, 18.5], [1.861, 1.393, 18.423], [7.124, 1.298, 18.63], [8.616, 3.312, 19.181], [8.555, 7.467, 19.408], [2.475, 4.647, 19.941], [7.768, 5.37, 20.179], [5.238, 4.144, 20.202], [3.539, 2.045, 20.583], [7.409, 2.617, 21.174], [1.297, 8.602, 21.369], [3.862, 7.36, 21.311], [6.556, 7.916, 20.904]]}, "structure_relaxed_in_r2scan": {"lattice_angstrom": [[8.029, 0.0, 0.0], [0.0, 8.029, 0.0], [-0.446, 0.62, 36.362]], "species": ["Si", "Pt", "Pt", "Pt", "Pt", "Si", "Si", "Si", "Pt", "Pt", "Pt", "Pt", "Pt", "Pt", "Pt", "Pt", "Al", "Al", "Al", "Al", "Al", "Al", "As", "As", "As", "As", "Ga", "Ga", "Ga", "Ga", "As", "As", "As", "As", "Al", "Al", "Al", "Al", "As", "As", "As", "As", "Ga", "Ga", "Ga", "Ga", "As", "As", "As", "As", "Al", "Al", "Al", "Al", "As", "As", "As", "As", "Ga", "Ga", "Ga", "Ga", "As", "As", "As", "As", "Al", "Al", "Al", "Al", "As", "As", "As", "As", "Ga", "Ga", "Ga", "Ga", "As", "As", "As", "As", "Pt", "Pt", "Pt", "Pt", "Al", "Al", "Al", "Al", "Pt", "Pt", "Pt", "Si", "Si", "Pt", "Pt", "Pt", "Pt", "Si", "Si", "Pt", "Pt", "Pt", "Pt", "Si", "Si", "Pt", "Pt", "Pt", "Pt", "Si", "Si", "Pt", "Pt", "Pt", "Pt", "Pt", "Pt", "Pt", "Pt"], "cartesian_positions_angstrom": [[4.118, 4.314, -14.325], [2.475, 2.592, -13.817], [5.424, 2.357, -13.641], [1.999, 5.411, -14.11], [6.32, 5.146, -14.018], [3.946, 0.445, -13.492], [7.922, 8.045, -13.485], [0.256, 3.877, -13.81], [4.043, 6.112, -12.3], [7.993, 2.037, -12.226], [2.005, 0.05, -12.016], [5.992, 0.056, -11.941], [6.132, 4.041, -11.474], [1.876, 4.04, -11.502], [8.052, 6.115, -12.118], [3.997, 1.94, -11.287], [6.052, 6.261, -10.31], [2.006, 6.279, -10.345], [4.003, 4.344, -10.467], [1.744, 1.812, -10.269], [6.246, 1.844, -10.209], [8.03, 4.13, -10.058], [4.028, 1.943, -8.664], [0.022, 6.152, -8.546], [4.019, 6.099, -8.616], [0.016, 1.975, -8.46], [4.018, 4.018, -7.22], [0.009, 4.103, -7.037], [4.004, 0.031, -7.135], [8.021, 8.036, -6.96], [5.976, 0.001, -5.656], [5.988, 4.016, -5.7], [2.039, -0.0, -5.655], [2.052, 4.015, -5.694], [6.022, 6.022, -4.256], [6.022, 2.007, -4.256], [2.007, 6.022, -4.256], [2.007, 2.007, -4.256], [0.0, 6.022, -2.844], [0.0, 2.007, -2.844], [4.015, 6.022, -2.844], [4.015, 2.007, -2.844], [0.0, 0.0, -1.422], [0.0, 4.015, -1.422], [4.015, 0.0, -1.422], [4.015, 4.015, -1.422], [6.022, 0.0, 0.0], [6.022, 4.015, 0.0], [2.007, 0.0, 0.0], [2.007, 4.015, 0.0], [6.022, 6.022, 1.411], [6.022, 2.007, 1.411], [2.007, 6.022, 1.411], [2.007, 2.007, 1.411], [0.0, 6.022, 2.822], [0.0, 2.007, 2.822], [4.015, 6.022, 2.822], [4.015, 2.007, 2.822], [0.0, 0.0, 4.245], [0.0, 4.015, 4.245], [4.015, 0.0, 4.245], [4.015, 4.015, 4.245], [6.037, 0.005, 5.671], [6.037, 4.018, 5.671], [2.0, 0.005, 5.67], [2.005, 4.007, 5.66], [2.012, 6.013, 7.079], [6.062, 2.012, 7.106], [6.071, 6.028, 7.102], [1.993, 2.014, 7.107], [4.034, 6.03, 8.455], [4.03, 2.023, 8.47], [8.079, 6.002, 8.556], [8.045, 2.027, 8.587], [4.049, 4.034, 9.874], [8.018, 4.031, 10.072], [4.036, 0.011, 9.863], [0.119, 8.014, 9.982], [2.109, 4.023, 11.41], [5.931, 4.041, 11.426], [6.06, 7.967, 11.277], [2.152, 0.013, 11.427], [5.738, 1.907, 12.681], [2.254, 6.047, 12.942], [2.4, 2.033, 12.947], [5.481, 6.09, 12.875], [3.876, 4.173, 13.619], [8.036, 1.812, 13.493], [3.992, 8.106, 13.762], [-0.174, 6.109, 13.558], [6.552, 0.014, 14.505], [0.948, 4.026, 14.386], [4.698, 2.426, 15.132], [6.77, 3.836, 15.323], [2.588, 1.781, 16.166], [4.808, 5.249, 15.761], [8.094, 1.956, 16.066], [4.218, 7.883, 16.316], [1.616, 0.005, 14.799], [2.422, 5.886, 15.552], [6.708, -0.116, 16.822], [7.979, 6.032, 16.117], [2.024, 3.969, 17.128], [4.605, 2.247, 17.887], [6.798, 4.014, 17.677], [4.045, 0.219, 19.077], [4.137, 4.637, 18.12], [2.448, 6.676, 18.114], [5.598, 6.558, 18.469], [1.848, 1.365, 18.456], [7.111, 1.301, 18.599], [8.562, 3.301, 19.148], [8.612, 7.488, 19.444], [2.427, 4.575, 19.931], [7.77, 5.378, 20.121], [5.208, 4.181, 20.16], [3.588, 2.022, 20.544], [7.375, 2.63, 21.144], [1.325, 8.658, 21.398], [3.91, 7.368, 21.276], [6.622, 7.9, 20.855]]}}], "notes_on_the_results": {"notes": ["in 1 of its 2 cells the two crystals have mixed, so the interface isn't abrupt: the barrier there is that of the mixed layer found, and not of the contact's own crystal and face, and the interface energy includes the heat of that reaction, as far as this thin cell and short search let it go", "the search could add or remove atoms at the chemical potentials given, as if from a reservoir, and the interface energy includes what that gained; had the two crystals been their only source, with pure elements left over or the alloy's proportions shifted, the same cells would give 0.67 J/m², or less if those elements reacted in turn", "in cell 2 the thin contact has sheared, changed its structure or lost its order, as most atoms in its middle have left its crystal's sites, and the interface energy includes what that gained", "along (001) this ordered alloy is a stack of pure planes, and the search tried only three of each face's four endings, so which parent compound's layer meets the contact, and a surplus of up to a plane, may come from that limit or from only a slight preference"]}, "run_times": ["structure search with the learned potential PET-MAD, 2 runs (121 to 142 atoms): 658 to 851 s each on 16 vCPUs (AMD EPYC).", "r²SCAN relaxation in our DFT code, 2 runs (121 to 142 atoms): 83 to 141 s each on 16 vCPUs (AMD EPYC).", "r²SCAN single point in our DFT code (142 atoms): 1,218 s on 16 vCPUs (Intel Xeon).", "r²SCAN single point in our DFT code (121 atoms): 321 s on 16 vCPUs (AMD EPYC)."]}